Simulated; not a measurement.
{"material": "monolayer SnS on TiSe₂", "family": "contacts to monolayer semiconductors", "design": {"channel": "SnS", "contact": "TiSe2", "face": null}, "system": "monolayer SnS on TiSe₂", "channel": "SnS", "contact": "TiSe₂", "contact_structure": "1T", "contact_face": "(0001)", "method": "One unstrained sheet on a slab of the contact, relaxed in r²SCAN+rVV10 by our DFT code, with 0.1 eV of Gaussian smearing, from a structure that the learned potential PET-MAD had chosen and relaxed. The free sheet's HSE06 band edges, with spin–orbit shifts from r²SCAN in VASP, are placed by the electrostatic potential at the sheet's innermost atoms. The values are the cells' weighted mean.", "check_against_measurements": {"summary": "Against published spectra of 18 monolayers on clean conductors (such as those of Bruix et al.), hole barriers were 0.20 eV off (root mean square, and 0.64 at worst), and the change from one channel to another 0.13 eV off, while three monolayer transistors' electron barriers (Xing et al. and Liu et al.) were 0.16 to 0.63 eV under the calculated ones. The change from one contact to another is much less sure: in those spectra it was 0.23 eV off, no better than predicting no change (0.20), and in devices, mostly of thicker flakes that were calculated as one sheet, it was 0.34 eV off against 0.42, a gain that rests on one laboratory's series, with only 5 of 14 large calculated changes measured at half their size or more. One more measured contact gave no result, as its relaxation didn't settle. A later comparison, with one spectrum each of MoSSe, WSSe, PtTe₂, phosphorene, arsenene and PbI₂ (such as that of Sakano et al.), was worse: their hole barriers were 0.38 eV off (0.73 for phosphorene), and a change of channel 0.41 eV, against 0.73 for predicting none. Beyond those, only the dichalcogenides of Mo and W, PtSe₂, InSe and GaSe were compared. The other properties, the metallic compounds and most of the other contacts weren't.", "properties": {"electron barrier": {"bar": "missed, with an error of 0.23 eV in a change of contact in spectra, against 0.20 for predicting no change, though it met the bar in devices and, over all the spectra, for a change of channel", "least_change_taken_as_resolved": "0.45 eV"}, "hole barrier": {"bar": "missed, with an error of 0.23 eV in a change of contact in spectra, against 0.20 for predicting no change, though it met the bar in devices and, over all the spectra, for a change of channel", "least_change_taken_as_resolved": "0.45 eV"}}, "failed": {"a barrier's change between two contacts, against spectra": "an error in a change of 0.23 eV, against a bar of 0.40 and 0.20 for predicting no change, though it beat that against devices"}}, "limits": "This is an ideal, clean and static contact to an undoped sheet, unlike a metal that is evaporated straight onto one. The free sheet's edges are moved rigidly, which leaves out the contact's screening of the gap and the mixing of their states. Barriers read from transistors can be far lower. Only pure Fe, Co and Ni have spin, and no charge density wave is looked for, though a contact's free top layer can relax into one. The sheet can shift one thin slab's work function by up to about 0.3 eV.", "definitions": "The electron barrier is the sheet's conduction edge less the Fermi level, and the hole barrier the Fermi level less its valence edge. The spacing is between the two facing planes of atoms. The work of separation parts the two without letting either relax.", "free_sheet": {"structure": "puckered", "lattice_A": [3.959, 4.351], "ionisation_energy_eV": 5.134, "electron_affinity_eV": 2.996}, "values": {"electron_barrier_eV": 1.855, "hole_barrier_eV": 0.283, "work_function_of_slab_underside_eV": 5.512, "vacuum_level_change_on_adding_sheet_eV": -0.614, "rigid_work_of_separation_J_per_m2": 0.341, "spacing_between_outer_planes_A": 3.169}, "cells": [{"contact_thickness": "2 layers", "contact_strains": [0.0229, -0.015], "area_A2": 120.58, "weight": 1, "values": {"electron_barrier_eV": 1.855, "hole_barrier_eV": 0.283, "work_function_of_slab_underside_eV": 5.512, "vacuum_level_change_on_adding_sheet_eV": -0.614, "rigid_work_of_separation_J_per_m2": 0.341, "spacing_between_outer_planes_A": 3.169}, "largest_force_eV_per_A": 0.033, "structure_from_learned_potential": {"cell_A": [[3.959, 8.701, 0.0], [-11.878, 4.351, 0.0], [0.0, 0.0, 29.297]], "symbols": ["Sn", "Sn", "S", "S", "Sn", "Sn", "S", "S", "Sn", "Sn", "S", "S", "Sn", "Sn", "S", "S", "Sn", "Sn", "S", "S", "Sn", "Sn", "S", "S", "Sn", "Sn", "S", "S", "Se", "Se", "Se", "Se", "Se", "Se", "Se", "Se", "Se", "Se", "Se", "Ti", "Ti", "Ti", "Ti", "Ti", "Ti", "Ti", "Ti", "Ti", "Ti", "Ti", "Se", "Se", "Se", "Se", "Se", "Se", "Se", "Se", "Se", "Se", "Se", "Se", "Se", "Se", "Se", "Se", "Se", "Se", "Se", "Se", "Se", "Se", "Ti", "Ti", "Ti", "Ti", "Ti", "Ti", "Ti", "Ti", "Ti", "Ti", "Ti", "Se", "Se", "Se", "Se", "Se", "Se", "Se", "Se", "Se", "Se", "Se"], "positions_A": [[-7.108, 11.441, 19.337], [-5.126, 13.622, 22.278], [-7.113, 11.892, 21.893], [-5.129, 14.023, 19.745], [-7.089, 15.82, 19.43], [-5.116, 18.009, 22.297], [-7.104, 16.254, 21.98], [-5.153, 18.408, 19.756], [-3.151, 11.438, 19.327], [-1.18, 13.674, 22.244], [-3.139, 11.887, 21.882], [-1.166, 14.063, 19.695], [-3.166, 15.802, 19.334], [-1.172, 17.983, 22.245], [-3.154, 16.238, 21.896], [-1.174, 18.38, 19.706], [0.816, 7.158, 19.484], [2.805, 9.33, 22.279], [0.812, 7.566, 22.04], [2.775, 9.719, 19.729], [0.818, 11.501, 19.39], [2.782, 13.679, 22.284], [0.809, 11.912, 21.961], [2.814, 14.06, 19.732], [0.821, 15.805, 19.303], [2.768, 18.034, 22.276], [0.817, 16.248, 21.87], [2.824, 18.409, 19.726], [0.745, 7.178, 16.125], [0.375, 3.626, 16.121], [0.02, 0.073, 16.137], [-2.142, 9.161, 16.158], [-2.503, 5.59, 16.154], [-2.857, 2.029, 16.129], [-5.023, 11.147, 16.161], [-5.376, 7.576, 16.162], [-5.732, 4.013, 16.155], [-8.25, 9.564, 16.144], [-8.618, 6.01, 16.149], [-1.303, 7.282, 14.627], [-1.655, 3.728, 14.601], [1.958, 8.867, 14.602], [-4.168, 9.267, 14.635], [-4.536, 5.704, 14.624], [-4.9, 2.138, 14.616], [-7.043, 11.257, 14.612], [-7.401, 7.695, 14.621], [-7.761, 4.129, 14.64], [1.602, 5.308, 14.613], [-10.643, 6.104, 14.612], [-0.472, 5.443, 13.105], [-0.827, 1.88, 13.094], [2.776, 7.018, 13.094], [-3.354, 7.418, 13.115], [-3.716, 3.856, 13.106], [-0.116, 8.993, 13.108], [-6.219, 9.395, 13.11], [-6.588, 5.834, 13.114], [-2.996, 10.977, 13.116], [-9.46, 7.812, 13.1], [-9.816, 4.253, 13.106], [0.72, 7.119, 10.039], [0.36, 3.56, 10.039], [0.0, 0.0, 10.039], [-2.16, 9.097, 10.039], [-2.52, 5.537, 10.039], [-2.88, 1.978, 10.039], [-5.039, 11.074, 10.039], [-5.399, 7.515, 10.039], [-5.759, 3.955, 10.039], [-8.279, 9.492, 10.039], [-8.638, 5.933, 10.039], [-1.32, 7.251, 8.517], [-1.68, 3.691, 8.517], [1.92, 8.833, 8.517], [-4.199, 9.229, 8.517], [-4.559, 5.669, 8.517], [-4.919, 2.109, 8.517], [-7.079, 11.206, 8.517], [-7.439, 7.647, 8.517], [-7.799, 4.087, 8.517], [1.56, 5.274, 8.517], [-10.678, 6.064, 8.517], [-0.48, 5.405, 7.0], [-0.84, 1.846, 7.0], [2.76, 6.987, 7.0], [-3.359, 7.383, 7.0], [-3.719, 3.823, 7.0], [-0.12, 8.965, 7.0], [-6.239, 9.36, 7.0], [-6.599, 5.801, 7.0], [-3.0, 10.942, 7.0], [-9.478, 7.778, 7.0], [-9.838, 4.219, 7.0]]}, "structure_after_dft": {"cell_A": [[3.959, 8.701, 0.0], [-11.878, 4.351, 0.0], [0.0, 0.0, 29.297]], "symbols": ["Sn", "Sn", "S", "S", "Sn", "Sn", "S", "S", "Sn", "Sn", "S", "S", "Sn", "Sn", "S", "S", "Sn", "Sn", "S", "S", "Sn", "Sn", "S", "S", "Sn", "Sn", "S", "S", "Se", "Se", "Se", "Se", "Se", "Se", "Se", "Se", "Se", "Se", "Se", "Ti", "Ti", "Ti", "Ti", "Ti", "Ti", "Ti", "Ti", "Ti", "Ti", "Ti", "Se", "Se", "Se", "Se", "Se", "Se", "Se", "Se", "Se", "Se", "Se", "Se", "Se", "Se", "Se", "Se", "Se", "Se", "Se", "Se", "Se", "Se", "Ti", "Ti", "Ti", "Ti", "Ti", "Ti", "Ti", "Ti", "Ti", "Ti", "Ti", "Se", "Se", "Se", "Se", "Se", "Se", "Se", "Se", "Se", "Se", "Se"], "positions_A": [[-7.12, 11.454, 19.306], [-5.122, 13.605, 22.251], [-7.12, 11.881, 21.863], [-5.135, 14.019, 19.713], [-7.092, 15.806, 19.378], [-5.122, 17.986, 22.283], [-7.111, 16.241, 21.922], [-5.162, 18.412, 19.737], [-3.151, 11.435, 19.261], [-1.181, 13.663, 22.22], [-3.136, 11.887, 21.812], [-1.175, 14.084, 19.668], [-3.176, 15.821, 19.295], [-1.166, 17.977, 22.214], [-3.159, 16.242, 21.854], [-1.178, 18.387, 19.668], [0.819, 7.156, 19.416], [2.804, 9.306, 22.26], [0.809, 7.563, 21.963], [2.77, 9.724, 19.701], [0.812, 11.516, 19.338], [2.789, 13.666, 22.244], [0.809, 11.92, 21.895], [2.818, 14.07, 19.684], [0.811, 15.812, 19.242], [2.772, 18.016, 22.249], [0.822, 16.25, 21.802], [2.828, 18.423, 19.696], [0.752, 7.184, 16.128], [0.384, 3.625, 16.13], [0.031, 0.069, 16.142], [-2.134, 9.159, 16.174], [-2.493, 5.591, 16.166], [-2.848, 2.033, 16.135], [-5.019, 11.155, 16.154], [-5.371, 7.586, 16.166], [-5.733, 4.018, 16.165], [-8.24, 9.559, 16.152], [-8.614, 6.003, 16.145], [-1.301, 7.29, 14.63], [-1.659, 3.73, 14.614], [1.949, 8.869, 14.615], [-4.17, 9.276, 14.647], [-4.534, 5.714, 14.648], [-4.896, 2.148, 14.637], [-7.052, 11.26, 14.606], [-7.411, 7.7, 14.616], [-7.768, 4.137, 14.625], [1.583, 5.316, 14.631], [-10.656, 6.117, 14.611], [-0.473, 5.442, 13.115], [-0.828, 1.876, 13.103], [2.779, 7.016, 13.105], [-3.35, 7.417, 13.13], [-3.712, 3.861, 13.122], [-0.116, 9.0, 13.119], [-6.212, 9.396, 13.117], [-6.576, 5.838, 13.123], [-2.988, 10.974, 13.128], [-9.455, 7.818, 13.108], [-9.816, 4.257, 13.106], [0.72, 7.119, 10.064], [0.36, 3.56, 10.064], [0.0, 0.0, 10.064], [-2.16, 9.097, 10.064], [-2.52, 5.537, 10.064], [-2.88, 1.978, 10.064], [-5.039, 11.074, 10.064], [-5.399, 7.515, 10.064], [-5.759, 3.955, 10.064], [-8.279, 9.492, 10.064], [-8.638, 5.933, 10.064], [-1.32, 7.251, 8.551], [-1.68, 3.691, 8.551], [1.92, 8.833, 8.551], [-4.199, 9.229, 8.551], [-4.559, 5.669, 8.551], [-4.919, 2.109, 8.551], [-7.079, 11.206, 8.551], [-7.439, 7.647, 8.551], [-7.799, 4.087, 8.551], [1.56, 5.274, 8.551], [-10.678, 6.064, 8.551], [-0.48, 5.405, 7.029], [-0.84, 1.846, 7.029], [2.76, 6.987, 7.029], [-3.359, 7.383, 7.029], [-3.719, 3.823, 7.029], [-0.12, 8.965, 7.029], [-6.239, 9.36, 7.029], [-6.599, 5.801, 7.029], [-3.0, 10.942, 7.029], [-9.478, 7.778, 7.029], [-9.838, 4.219, 7.029]]}}], "notes_on_the_results": {"notes": ["in the slab's own method the sheet's valence edge lies at −0.10 eV from the Fermi level, so with 0.1 eV of smearing holes enter that band and hold the Fermi level there; the hole barrier uses HSE06's edge with its spin–orbit shift, which lies at −0.19 eV from that one"]}, "run_times": ["starting structure from the learned potential PET-MAD (94 atoms): 24 s on 16 vCPUs (Intel Xeon).", "r²SCAN+rVV10 relaxation in our DFT code (94 atoms): 868 s on 16 vCPUs (AMD EPYC).", "r²SCAN+rVV10 single point in our DFT code (94 atoms): 826 s on 60 vCPUs (Intel Xeon).", "r²SCAN+rVV10 single points on the whole and its two parts in our DFT code (94 atoms): 326 s on 16 vCPUs (AMD EPYC)."]}